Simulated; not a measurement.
{"series": "Permittivity and gap: rutile TiO₂ with 1 Sn for Ti in 8 formula units, as a (hkl) film at 0% biaxial strain", "what_changes": "the film's plane", "about": "These values are gathered from the members' own records, and the series may have further members that aren't given here. A pair of members is compared in the methods that have both. The methods disagree on it if two put it in opposite orders, each by more than any stated margin, and it's otherwise too close to tell if one is within that margin. Signs are counted likewise. A percentage is null where the mean size is within the margin. Agreement between methods doesn't show that they're right.", "quantities": [{"quantity": "1000 over the static permittivity normal to the film", "methods_and_checks": ["DFT in VASP at 0 K, in small ordered cells, from structures that the learned potential PET-MAD proposed. Each functional has its own relaxations. A ferroelectric cell's permittivity is that of one frozen domain. So a dopant or strain that makes it more polar can lower it here, and yet raise it at room temperature, by bringing the Curie point nearer. No such permittivity has a check against measurements. Of the checks against measurements that bear on such cells, r²SCAN+rVV10 passed 1 and missed 4, as the members' records say. It missed the check of changes with doping and alloying. A doped cell is one arrangement in one shape of cell, either of which can decide the sign of a change. Undoped rutile TiO₂ is much too soft here. Its permittivity in r²SCAN+rVV10 is about 270 along a and 440 along c, against a measured 90 and 167 at room temperature, and 115 and 251 at 4 K (Samara and Peercy). So it probably turns polar too readily with strain or dopants. In PBEsol even the stress-free crystal distorts, by its vibration at (½, ½, ¼), which the real one doesn't."], "members": [{"r²SCAN+rVV10": 4.7, "PBEsol": 3.5, "LDA": 5.1}, {"r²SCAN+rVV10": 4.5, "PBEsol": 3.7, "LDA": 5.3}]}, {"quantity": "1000 over the mean static permittivity", "methods_and_checks": ["DFT in VASP at 0 K, in small ordered cells, from structures that the learned potential PET-MAD proposed. Each functional has its own relaxations. A ferroelectric cell's permittivity is that of one frozen domain. So a dopant or strain that makes it more polar can lower it here, and yet raise it at room temperature, by bringing the Curie point nearer. No such permittivity has a check against measurements. Of the checks against measurements that bear on such cells, r²SCAN+rVV10 passed 1 and missed 4, as the members' records say. It missed the check of changes with doping and alloying. A doped cell is one arrangement in one shape of cell, either of which can decide the sign of a change. Undoped rutile TiO₂ is much too soft here. Its permittivity in r²SCAN+rVV10 is about 270 along a and 440 along c, against a measured 90 and 167 at room temperature, and 115 and 251 at 4 K (Samara and Peercy). So it probably turns polar too readily with strain or dopants. In PBEsol even the stress-free crystal distorts, by its vibration at (½, ½, ¼), which the real one doesn't."], "members": [{"r²SCAN+rVV10": 3.9, "PBEsol": 3.5, "LDA": 3.0}, {"r²SCAN+rVV10": 3.8, "PBEsol": 3.5, "LDA": 2.9}]}, {"quantity": "the permittivity between fields of ±1 MV/cm normal to the film", "methods_and_checks": ["DFT in VASP at 0 K, in small ordered cells, from structures that the learned potential PET-MAD proposed. Each functional has its own relaxations. Of the checks against measurements that bear on such cells, r²SCAN+rVV10 passed none and missed 1, as the members' records say. A doped cell is one arrangement in one shape of cell, either of which can decide the sign of a change."], "members": [{"r²SCAN+rVV10": 182.0, "PBEsol": 215.0, "LDA": 164.0}, {"r²SCAN+rVV10": 168.0, "PBEsol": 178.0, "LDA": 152.0}]}, {"quantity": "the gap, in eV", "methods_and_checks": ["DFT in VASP at 0 K, in small ordered cells, from structures that the learned potential PET-MAD proposed. Each functional has its own relaxations, but for the hybrids and any G₀W₀, which are on the r²SCAN+rVV10 structures. Of the checks against measurements that bear on such cells, HSE06 passed 1 and missed none, as the members' records say. A doped cell is one arrangement in one shape of cell, either of which can decide the sign of a change."], "members": [{"r²SCAN+rVV10": 2.29, "PBEsol": 1.92, "LDA": 1.87, "HSE06": 3.53, "dielectric-dependent hybrid": 3.21}, {"r²SCAN+rVV10": 2.29, "PBEsol": 1.92, "LDA": 1.87, "HSE06": 3.53, "dielectric-dependent hybrid": 3.21}]}]}